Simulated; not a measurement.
{"formula": "CoRh2Ir9", "space_group": "P4/mmm", "property": "orbital make-up of the electronic states", "method": {"name": "r²SCAN, with Löwdin's projections of the states", "program": "our DFT code", "known_error": "In our tests on 61 crystals, our DFT code and VASP agreed within 0.05 eV on a centre and 1 point on a share nine times in ten, but another choice of orbitals often changes a share by 10 to 60% of itself, and typically moves a centre by 0.1 eV, or by 0.3 for an early metal's d and 0.7 for a metal's p."}, "notes": ["Our DFT code projects the states on free atoms' orbitals, made orthogonal by Löwdin's method, and our own script averages over energy, so counts and shares are approximate.", "A shell's centre is the mean energy of the middle 80% of its filled states, over all its element's atoms, and its marks are the means around their 10% and 90% points. Its count includes its share of the bonds, so a formally empty shell has one too.", "Energies are from the Fermi level, and states are counted down to −12 eV. A shell may have gaps between its marks, so its centre is a mean and needn't be a level. Weight in a distant band can pull a mark far out, and the centre too.", "Densities of states are of both spins, and are converged to about 5%, except beside narrow peaks and in dips. Those at the Fermi level are averaged over about 0.1 eV, so beside a steep edge they take in its tail.", "The rest of the states lies in shells that aren't named, such as most elements' outer s, or in no orbital, as between the atoms. Most metals' empty p shells aren't projected on, so their neighbours' counts and shares take in part of that weight.", "These states are calculated without spin–orbit coupling, which would split Ir 5d.", "The remaining notes are on the crystal's structure and ground state.", "r²SCAN puts the magnetic metals Cr, Fe and Co too low in energy beside many of their compounds, so one that has been made can seem unstable, most of all where that element is among its competing phases.", "r²SCAN can give a metal moments that are too large, or that the real one lacks, and can choose the wrong order."], "values": {"filled_shells": {"Co 3d": {"electrons_per_atom": 7.6, "centre_eV": -2.88, "lower_mark_eV": -5.3, "upper_mark_eV": -0.7}, "Rh 4d": {"electrons_per_atom": 8.1, "centre_eV": -3.63, "lower_mark_eV": -6.6, "upper_mark_eV": -1.0}, "Ir 5d": {"electrons_per_atom": 7.8, "centre_eV": -3.79, "lower_mark_eV": -6.7, "upper_mark_eV": -0.8}}, "states_at_the_fermi_level_per_eV_per_atom": 0.95, "mean_states_per_eV_per_atom_in_ranges_from_the_fermi_level": {"−1.5 to 0 eV": 1.02, "−0.3 to 0 eV": 0.94, "0 to 0.3 eV": 1.0, "0 to 1.5 eV": 1.04}, "shares_at_the_fermi_level_percent": {"Ir 5d": 71, "Rh 4d": 16, "Co 3d": 8, "the rest": 5}, "states_at_the_fermi_level_per_eV_per_atom_of_its_element": {"Co 3d": 0.88, "Rh 4d": 0.91, "Ir 5d": 0.9}}, "structure": {"cell": {"a": 3.82, "c": 11.432}, "sites": [["Co", "1a", 0, 0, 0], ["Rh", "2g", 0, 0, 0.3317], ["Ir", "1c", 0.5, 0.5, 0], ["Ir", "2e", 0, 0.5, 0.5], ["Ir", "2h", 0.5, 0.5, 0.3327], ["Ir", "4i", 0, 0.5, 0.164]], "relaxed_in": "r²SCAN", "starting_structure": "a calculated one from the Alexandria database"}, "ground_state": {"method": "r²SCAN", "program": "our DFT code", "energy_above_hull_meV_per_atom": 25, "magnetic_order": "antiferromagnetic"}, "notes_on_the_results": {"notes": ["Within 1.5 eV of the Fermi level the density of states, per eV and atom and averaged over about 0.1 eV, is highest (1.33) at +0.60 eV. Within 1.5 eV of the Fermi level it is lowest (0.53) at the upper end of that range."]}, "run_times": {"this_property": ["Our DFT code, r²SCAN single point with density of states (24 atoms, 225 k-points, 1,377-point k-mesh for the density of states, spin-polarised): 5.1 min on 16 vCPUs (AMD EPYC)."]}}